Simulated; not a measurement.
{"formula": "CaCu2O4", "space_group": "I4_1/a", "property": "large polarons", "method": {"name": "r²SCAN, by Fröhlich's model and Feynman's solution of it, from the band masses, the Born charges and the vibrations at Γ", "program": "dft", "known_error": "In our tests on six simple semiconductors and halides, the electrons' coupling lay within 20% of the value that follows from measurements in five (listed by Devreese, arXiv:cond-mat/0004497) and was half of it in CuCl (whose measured phonon we took from memory), and holes, edges of d or f bands and compounds of Pb, Bi or Po weren't tested."}, "notes": ["Masses are in electron masses, at the polar phonons' energy from each band edge, and α is the Fröhlich coupling. The model leaves out short-range forces, which can trap a carrier whatever its α.", "Here k is in the reciprocal vectors of the cell that is given.", "The remaining notes are on the crystal's structure and ground state.", "In our tests on oxides and fluorides of Cu or Ag that is beyond divalent, the gap in r²SCAN was typically 45 to 65% narrower than HSE06's, which may itself be too wide."], "caution": "Some of these results are doubtful; see the notes after them.", "values": {"electron_frohlich_coupling": 1.11, "electron_polaron_binding_meV": 55, "electron_polaron_mass_m_e": 3.3, "hole_frohlich_coupling": 1.6, "hole_polaron_binding_meV": 80, "hole_polaron_mass_m_e": 9.0, "mean_longitudinal_polar_phonon_meV": 49}, "structure": {"origin_choice": 2, "cell": {"a": 5.705, "c": 9.392}, "sites": [["Ca", "4a", 0, 0.25, 0.125], ["Cu", "8d", 0, 0, 0.5], ["O", "16f", 0.1423, 0.0247, 0.3257]], "relaxed_in": "r²SCAN", "starting_structure": "a calculated one from the Materials Project"}, "ground_state": {"method": "r²SCAN", "program": "dft", "energy_above_hull_meV_per_atom": 0, "magnetic_order": "none"}, "notes_on_the_results": {"notes": ["ε∞ is 8.08 and ε₀ is 11.6, and 1/ε∞ − 1/ε₀, as a mean over directions, is 0.0395. The longitudinal polar modes that screen most lie between 27 and 86 meV. One mean stands for them only roughly.", "Electrons, at Γ: the conductivity mass is 2.6, and α uses ⟨√m⟩² = 2.9. Summed over the polar modes, α is 1.11, and with a mean phonon of 49 meV the length √(ħ/2mω) is 5.2 Å. The polaron is bound by 55.1 meV, and its mass is 3.3. With the band's anisotropy, the coupling adds to the polaron's mass, to first order, as α = 1.24 would in a round band. So heavy a carrier, with so short a length, may really be a small polaron, which this model doesn't describe.", "Holes, at a point near k = (0.14, 0.43, 0): the conductivity mass is 6.5, and α uses ⟨√m⟩² = 6.0. Summed over the polar modes, α is 1.60, and with a mean phonon of 49 meV the length √(ħ/2mω) is 3.6 Å. The polaron is bound by 80.3 meV, and its mass is 9.0. With the band's anisotropy, the coupling adds to the polaron's mass, to first order, as α = 1.78 would in a round band. So heavy a carrier, with so short a length, may really be a small polaron, which this model doesn't describe. Many carriers would lie further from the edge than the band was followed, so the conductivity mass and the polaron's mass are rough.", "Each band within 0.12 eV of an edge is calculated out to 0.4 Å⁻¹ from it, and interpolated smoothly between the calculated directions. The conductivity mass is from the carriers' mean squared speed in those bands, by Boltzmann's weights. Their kT is set to two fifths of the phonons' energy, so that a parabolic band's current would be carried at that energy.", "For the coupling and the range of masses, a band is taken as a parabola in each direction, which understates α and the polaron's mass where it flattens further out. Where it doesn't reach the phonons' energy, the parabola is fitted where it comes nearest to that, and is rough. In the coupling, a split-off band counts by its Boltzmann factor at 300 K, or is left out if it's over 0.04 eV away and flat in some direction. A polaron's mass is the conductivity mass times the factor that Feynman's whole solution gives for the ellipsoid that best fits its band.", "With so narrow a calculated gap, ε∞ and a light band's mass can be far off, and the polarons' values with them.", "The remaining notes are on the crystal's structure and ground state.", "Learned potentials relaxed some other structures of this formula and put them higher, and DFT didn't calculate them, so one may still be lower."]}, "run_times": {"this_property": ["r²SCAN DFPT Γ-point phonons, permittivity and Born charges with their ground state (14 atoms, 144 k-points, 288-point k-mesh for the field's response in a reduced basis): 1.9 min on one H100 GPU.", "r²SCAN single point with band energies, 3 runs (14 atoms, 144 k-points): from 5 s (bands at 1 k-point) to 9 s (bands at 49 k-points) on 4 vCPUs (AMD EPYC), summing to 19 s.", "r²SCAN single point with band energies (14 atoms, 144 k-points, bands at 197 k-points): 12 s on 16 vCPUs (Intel Xeon).", "Together these used 4.5 vCPU-minutes and 1.9 min of an H100."]}}